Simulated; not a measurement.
{"formula": "Ni5SbSe2", "space_group": "I4/mmm", "property": "one free layer's structure and bands, and the energy to peel it off the crystal", "method": {"name": "r²SCAN+rVV10", "program": "dft", "known_error": "In our tests its exfoliation energies lay within the wide scatter of measurements for three crystals and 35% under the one measurement for a fourth, and of gapless layers only graphene has been compared, whose work function it put 0.3 eV too low."}, "notes": ["The layer's values leave out spin–orbit coupling.", "The shortest contact between the crystal's layers is Se–Se.", "The layer was relaxed with about 14 Å of vacuum between its images, keeping its symmetry, and wasn't tested for distortions or unstable vibrations. Its cell is converged to about 0.3% by its stress, with any steps made between relaxations in fixed cells.", "The space group and the ground state are the bulk crystal's, as are the sizes of the errors in the later notes, though their warnings about the method hold for the layer too."], "structure": {"free_layer": {"layer_group_in_its_standard_setting": "p4/mmm", "cell": {"a": 3.705, "b": 3.705, "gamma": 90.0}, "columns": ["element", "x", "y", "height_Å"], "atoms": [["Ni", 0.0, 0.5, -1.797], ["Ni", 0.5, 0.0, -1.797], ["Ni", 0.0, 0.0, 0.0], ["Ni", 0.0, 0.5, 1.797], ["Ni", 0.5, 0.0, 1.797], ["Sb", 0.5, 0.5, 0.0], ["Se", 0.0, 0.0, -3.193], ["Se", 0.0, 0.0, 3.193]], "relaxed_in": "r²SCAN+rVV10"}, "bulk_crystal": {"cell": {"a": 3.705, "c": 17.75}, "sites": [["Ni", "2a", 0, 0, 0], ["Ni", "8g", 0, 0.5, 0.1013], ["Sb", "2b", 0, 0, 0.5], ["Se", "4e", 0, 0, 0.1799]], "relaxed_in": "r²SCAN+rVV10", "starting_structure": "a calculated one from the Alexandria database"}}, "values": {"exfoliation_energy_meV_per_Å2": 30.6, "exfoliation_energy_meV_per_atom": 52, "layer_band_gap_eV": 0.0, "layer_states_at_fermi_level_per_eV_per_atom": 0.63, "layer_work_function_eV": 4.84, "layer_magnetic_order": "none", "layer_thickness_between_outermost_nuclei_Å": 6.39, "layer_strain_when_freed_percent": 0.0, "layer_spacing_in_the_crystal_Å": 8.88, "shortest_contact_between_layers_Å": 3.61}, "ground_state": {"method": "r²SCAN+rVV10", "program": "dft", "energy_above_hull_meV_per_atom": 0, "magnetic_order": "none"}, "run_times": {"this_property": ["r²SCAN+rVV10 single point, 2 runs (8 atoms, 1,800 k-points): 21 to 38 s each on 16 vCPUs (AMD EPYC).", "r²SCAN+rVV10 single point, 3 runs (8 atoms, 225 k-points, cell with vacuum): from 19 s to 49 s (spin-polarised) on 4 vCPUs (AMD EPYC), summing to 1.9 min.", "r²SCAN+rVV10 relaxation in a fixed cell, 2 runs (8 atoms, 225 k-points, cell with vacuum): 11 s (2 steps) and 13 s (4 steps) on 16 vCPUs (AMD EPYC).", "r²SCAN+rVV10 single point with band energies (8 atoms, 225 k-points, bands at 100 k-points, cell with vacuum): 12 s on 16 vCPUs (AMD EPYC).", "Together these used 33 vCPU-minutes."]}}